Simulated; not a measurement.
{"formula": "Gd3MnAlS7", "space_group": "P6_3", "property": "dielectric response", "method": {"name": "r²SCAN finite displacements for the vibrations and the Born charges, by forces and Berry phases, and HSE06 perturbation theory for the electronic permittivity, at 0 K, in its magnetic order and averaged over that order's domains", "program": "dft", "known_error": "In our tests of this method on magnetic insulators in which HSE06 gave a value, most of them with a U, the electronic permittivity was typically 5% from the measured one (12 crystals, whose mean errors reached 10%), and the static one typically 7% (15, many measured at room temperature, whose mean errors reached 21%)."}, "notes": ["The indices and the reflectance, at normal incidence, hold well below the gap and above the vibrations, and the polarisability is by Clausius and Mossotti's relation. A single permittivity is a mean over directions, and the single index and the reflectance follow from the mean electronic permittivity. The principal indices are listed lowest first, and the birefringence is their spread.", "Tensors have x along a and y in the plane of a and b, and a Born tensor is that of the atom at its site's listed position, with a row for each direction of the field. An element's sites are numbered in the structure's order.", "The listed frequencies are harmonic, at Γ and transverse, with each degenerate set given once. Stability away from Γ wasn't calculated.", "The static permittivity is for a cell that keeps its shape, so it leaves out any part from a piezoelectric strain.", "The remaining notes are on the crystal's structure and ground state.", "r²SCAN can choose the wrong magnetic order, or give one to a crystal that really has none."], "caution": "Some of these results are doubtful; see the notes after them.", "values": {"static_permittivity": 16.4, "electronic_permittivity": 6.36, "ionic_permittivity": 10.1, "refractive_index": 2.52, "principal_refractive_indices": [2.516, 2.516, 2.535], "birefringence": 0.019, "reflectance_below_the_gap": 0.187, "electronic_polarisability_Å3_per_formula_unit": 38.9, "static_permittivity_tensor": [[16.2, 0, 0], [0, 16.2, 0], [0, 0, 16.9]], "electronic_permittivity_tensor": [[6.33, 0, 0], [0, 6.33, 0], [0, 0, 6.43]], "born_charges_e": [{"site": "Gd", "mean": 4.1, "tensor": [[3.52, -0.14, 0.19], [-0.06, 5.01, 0.55], [0.2, 0.03, 3.78]]}, {"site": "Mn", "mean": 2.29, "tensor": [[1.96, -0.01, 0], [0.01, 1.96, 0], [0, 0, 2.93]]}, {"site": "Al", "mean": 2.64, "tensor": [[2.43, 0.05, 0], [-0.05, 2.43, 0], [0, 0, 3.06]]}, {"site": "S1", "mean": -2.39, "tensor": [[-2.26, -0.01, 0], [0.01, -2.26, 0], [0, 0, -2.65]]}, {"site": "S2", "mean": -2.6, "tensor": [[-2.67, -0.05, 0.14], [-0.14, -2.27, -0.48], [0.07, -0.2, -2.85]]}, {"site": "S3", "mean": -2.35, "tensor": [[-2.54, 0.27, 0.25], [0.3, -2.47, -0.15], [0.4, -0.13, -2.05]]}], "infrared_active_frequencies_cm-1": [49, 77, 86, 94, 131, 143, 149, 162, 176, 185, 202, 209, 211, 226, 236, 258, 267, 287, 296, 359, 434, 474], "permittivity_that_each_adds": [0.0, 0.08, 0.13, 0.12, 0.06, 2.65, 0.45, 0.54, 1.85, 1.33, 0.05, 0.95, 0.12, 0.74, 0.01, 0.37, 0.09, 0.1, 0.01, 0.02, 0.27, 0.15], "other_optical_frequencies_cm-1": [70, 72, 84, 87, 95, 127, 128, 149, 171, 179, 195, 204, 207, 230, 232, 236, 258, 266, 273, 275, 296, 361, 448, 478], "highest_polar_longitudinal_frequency_cm-1": 496}, "structure": {"cell": {"a": 9.764, "c": 6.155}, "sites": [["Gd", "6c", 0.1512, 0.3791, 0], ["Mn", "2a", 0, 0, 0.3169], ["Al", "2b", "1/3", "2/3", 0.423], ["S", "2b", "1/3", "2/3", 0.7856], ["S", "6c", 0.1016, 0.2407, 0.582], ["S", "6c", 0.0941, 0.5732, 0.27]], "relaxed_in": "r²SCAN", "starting_structure": "a calculated one from the Materials Project"}, "ground_state": {"method": "r²SCAN", "program": "dft", "energy_above_hull_meV_per_atom": 2, "magnetic_order": "antiferromagnetic"}, "notes_on_the_results": {"notes": ["Those differ slightly, which adds to the error of any difference between the runs, and can by itself fail a check.", "Perturbation theory here doesn't take r²SCAN with spin, so the electronic permittivity is HSE06's, on the same structure. The field's k-mesh was a little too coarse. So HSE06's response is corrected by half of the change that PBEsol+U shows from that mesh to a converged one, since HSE06's electronic permittivity changed by about that share in our tests. Uncorrected, the mean electronic permittivity is 6.24.", "Of the 10.1 that the ions add to the mean permittivity, 2.65 comes from the vibration at 143 cm⁻¹ (kinetic energy 42% S, 39% Gd and 15% Al), 1.85 from that at 176 cm⁻¹ (59% S, 26% Gd and 15% Mn) and 1.33 from that at 185 cm⁻¹ (91% S). The lowest vibration that adds 0.1 or more is at 86 cm⁻¹ (77% Gd and 16% Mn), and adds 0.13. The polar vibrations' mean frequency, weighted by what each adds and taken over inverse squares, is 168 cm⁻¹.", "The lowest optical vibration's kinetic energy is 89% Gd and 11% S, and the highest one's 62% Al and 38% S.", "For comparison, the crystal was relaxed again and calculated wholly in PBEsol, with a U of 3.9 eV on Mn. Its volume there is 3.8% smaller. Its gap on the k-mesh is then 1.39 eV. That gives a mean electronic permittivity of 8.24 and a static one of 18.3, with the lowest vibration at 48 cm⁻¹. That relaxation, and any run in PBEsol with phonons or Berry phases, count in this record's times, but not in its values.", "The remaining notes are on the crystal's structure and ground state.", "Without a U, the gap in r²SCAN of a compound with moments on an open d shell can be several times too narrow."]}, "run_times": {"this_property": ["r²SCAN finite-difference Γ-point phonons with their ground state (48 atoms, 18 k-points, spin-polarised): 1.8 h on 16 vCPUs (Intel Xeon).", "r²SCAN single point with Berry-phase polarisation, 73 runs (48 atoms, 30 k-points, spin-polarised): 62 s to 4.4 min each on 16 vCPUs, summing to 2.6 h.", "HSE06 single point (48 atoms, 6 k-points, spin-polarised): 5.2 min on 16 vCPUs (Intel Xeon).", "HSE06 DFPT permittivity and Born charges with their ground state (48 atoms, 6 k-points, spin-polarised): 2.3 h on 32 vCPUs (Intel Xeon).", "PBEsol+U single point, 3 runs (48 atoms, spin-polarised): from 20 s (12 k-points) to 84 s (40 k-points) on 16 vCPUs, summing to 2.5 min.", "PBEsol+U single point with band energies, 6 runs (48 atoms, 40 k-points, spin-polarised): from 79 s (bands at 18 k-points) to 6.0 min (bands at 45 k-points) on 16 vCPUs, summing to 21 min.", "PBEsol+U DFPT permittivity and Born charges with their ground state (48 atoms, 6 k-points, spin-polarised): 13 min on 16 vCPUs (AMD EPYC).", "PBEsol+U DFPT permittivity and Born charges with their ground state (48 atoms, 30 k-points, further k-points of its own for the field's response, spin-polarised): 7.2 min on 16 vCPUs (Intel Xeon).", "PBEsol+U relaxation (48 atoms, 12 k-points, spin-polarised, 7 steps): 47 s on 16 vCPUs (AMD EPYC).", "PBEsol+U DFPT Γ-point phonons, permittivity and Born charges with their ground state (48 atoms, 30 k-points, further k-points of its own for the field's response, spin-polarised): 53 min on 16 vCPUs (Intel Xeon).", "Together these used 171 vCPU-hours."]}}